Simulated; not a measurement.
{"fragment": "Al(CH3CH(CH2)CH3)(CH3)", "formula": "AlC5H12", "abbreviations": {"CH3CH(CH2)CH3": "isobutyl, C4H9"}, "face": "γ-TiAl(110)", "about": "Part of a network of reactions for the thermal atomic layer deposition of TiAl on itself. The slab was cut from the crystal at rev-vdW-DF2's lattice (a = 2.808, c = 4.064 Å), and is 8.4 Å thick, with its lowest 57% of atoms held and Al outermost. Its indices are those of the usual four-atom cell, whose a is √2 times that one. In rev-vdW-DF2 it had the lowest surface energy, by only 1 to 3%, of 8 endings of 5 low-index faces that aren't polar, each in its smallest cell, at chemical potentials midway between those of the film's equilibria with its two neighbouring solids. In rev-vdW-DF2's tests of this slab with Cl, CO and an adatom, a finer k-mesh than the energies' moved an energy of adsorption by up to 0.02 eV (1.3%), a wider cell (where the site was the same) by 0.02 eV (1.4%), and more held layers by 0.09 eV (6.0%), where the percentages are of those energies' mean size. The film is taken to be this form of the crystal, though it may grow in another, or be amorphous. The clean slab has no moment in rev-vdW-DF2, but r²SCAN+rVV10 has a magnetic state that is 5 meV an atom lower, which isn't used.", "method": "Plane-wave PAW DFT. rev-vdW-DF2 made the structures and vibrations, from starts that learned potentials proposed, and r²SCAN+rVV10, optB88-vdW and RPBE are single points on those structures. optB88-vdW is close kin to rev-vdW-DF2, so their agreement shows little, and RPBE has no dispersion, so it binds large fragments too weakly. A star marks what is adsorbed. Each fragment is alone in its cell on a clean face, where a film that grows is crowded and rough. Energies are electronic, with no zero-point energy unless they say so. The slab is Al48Ti36, with its lowest 48 atoms held, in a cell of 1.37 nm² by 27.5 Å, with a dipole correction. Its k-mesh is 2×2 shifted for structures and 3×3 for energies, which are extrapolated from a Gaussian smearing of 0.2 eV. Each energy had a search for lower electronic states. rev-vdW-DF2's also tested for a magnet, and the other methods have spin only where it found one. Free molecules and solids were relaxed in rev-vdW-DF2 too, in cells and meshes of their own, and each method has one cutoff for them and the slab. Atoms count as bonded within 1.22 times the sum of their covalent radii plus 0.1 Å, and hollows of different stacking aren't told apart. Wavenumbers are with the slab held still, so by the reduced mass the stretch of a bond to one of its atoms is too low, by up to about half where that atom is much the lighter.", "search": "The learned potential PET-MAD relaxed 112 starts, which were made by docking it at random sites. It then tried 96 changes to the lowest. Another learned potential relaxed 144 more starts. DFT relaxed 5 of the proposed structures.", "known_errors": ["Against 9 binding energies of H, O and small molecules on Ru, Rh and Ir, derived from measurements, the mean absolute error was 0.33 eV (29% of the mean size) in rev-vdW-DF2, 0.49 (43%) in r²SCAN+rVV10, 0.33 (29%) in optB88-vdW and 0.29 (25%) in RPBE. In rev-vdW-DF2, all of them were too strong. RPBE's error is mostly that of NH₃ and two alkanes, which it binds too weakly or not at all. In rev-vdW-DF2, 7 differences between them of over 0.2 eV (0.61 on average) were 25% off, and 100% had the right sign. So rev-vdW-DF2 missed our pass mark (0.2 eV and 25%, with differences under 50% off and 85% right in sign). Trends between faces are barely tested. No measured case had a halogen, a precursor or a large ligand, or was on Mo or a compound.", "In all 26 whole reactions that were checked against tabulated enthalpies (of metal halides, carbonyls and RuO₄), all four methods put the way from the gaseous precursor to the film too far uphill, by a mean 1.6 to 1.9 eV a molecule (47% to 57% of the mean size). Their spread doesn't show this error, and how it's shared among the steps is unknown.", "A random 75 early fragments were searched again, about three times as hard and from another seed. In rev-vdW-DF2 that found a state over 0.1 eV lower (3% of a mean formation energy) in 6 of them, by at most 0.8 eV. The larger ones among them had had about 50 to 65 starts on PET-MAD, where later ones have 112."], "first_starts_that_became_something_else_on_PET-MAD": {"Al(CH3CH(CH2)CH3)* + CH3*": 3, "Al(CH3)* + CH3CH(CH2)CH3*": 1}, "formation_energy_eV": {"reaction": "Al(solid) + 5 CH4(g) → Al(CH3CH(CH2)CH3)(CH3)* + 4 H2(g)", "rev-vdW-DF2": 2.13, "r²SCAN+rVV10": 2.37, "optB88-vdW": 2.0, "RPBE": 3.53, "range": "1.53 eV, 61% of their mean size (0.37 eV without RPBE)", "signs": "agree"}, "in_rev-vdW-DF2": {"bonded": "Al to 3 Al and 1 Ti; C to 1 Al", "bonds_to_the_slab_Å": {"Al1–Al(s)": [2.58, 2.89, 2.92], "Al1–Ti(s)": [2.66], "C15–Al(s)": [2.15]}, "own_bonds_Å": {"Al1–C2": 2.0, "C2–C5": 1.53, "C5–C7": 1.53, "C5–C11": 1.53, "Al1–C15": 2.3}, "bader_charge_e": -0.66, "bader_charges_e": {"Al1": 0.92, "C2": -0.65, "C5": 0.08, "C7": 0.01, "C11": 0.03, "C15": -0.87}, "work_function_eV": {"clean": 4.29, "with_it": 4.04}, "d_band_centre_of_the_bonded_atoms_when_clean_eV": 1.13, "largest_move_of_a_slab_atom_Å": 0.27, "wavenumbers_cm-1": "46 52 59 85 105 108 152 171 198 229 233 247 269 349 372 385 429 536 606 632 642 809 890 937 941 992 1043 1135 1160 1172 1184 1274 1278 1345 1363 1382 1388 1391 1426 1435 1446 1449 2673 2889 2896 2916 2928 2941 2954 2977 2987 2992 2993 3000", "poses_and_their_eV_above_it_on_the_structures_mesh": [["Al to 3 Al and 1 Ti; C to 1 Al", 0.0], ["Al to 3 Al and 1 Ti; C to 1 Al", 0.03]], "structure_Å": "Al1 0.00 0.00 1.35; C2 -0.90 0.33 3.11; H3 -1.54 -0.56 3.28; H4 -0.14 0.31 3.92; C5 -1.73 1.61 3.23; H6 -2.33 1.73 2.28; C7 -0.85 2.84 3.37; H8 -1.44 3.77 3.40; H9 -0.26 2.79 4.30; H10 -0.14 2.93 2.53; C11 -2.77 1.53 4.35; H12 -3.45 0.68 4.21; H13 -2.27 1.40 5.32; H14 -3.38 2.45 4.40; C15 1.79 -1.07 2.32; H16 2.00 -0.19 2.95; H17 1.10 -1.75 2.86; H18 2.75 -1.63 2.29; Ti(s) -0.18 0.34 -1.27; Al(s) 2.03 -1.08 0.18; Al(s) -2.32 -1.05 -0.01; Al(s) 1.88 1.76 -0.02"}, "doubts": ["Some of these results are doubtful; see the notes after them."], "notes_on_the_results": {"doubts": ["In DFT 3 of its 5 starts didn't stay whole, and the lowest of those became Al(CH3)* + CH3CH(CH2)CH3*, so this minimum may be a high and short-lived one, whose energy is no guide to how strongly the face binds it."]}, "run_times": ["a search for a fragment's poses with the learned potential PET-MAD (102 atoms): 1,033 s on 16 vCPUs (Intel Xeon).", "relaxations with a learned potential, and not DFT (102 atoms): 31 s on one shared H100.", "rev-vdW-DF2 relaxation of a slab, 6 runs (84 to 102 atoms): 24 to 702 s each on 16 vCPUs (AMD EPYC, Intel Xeon).", "rev-vdW-DF2 single point on a slab, with a search for lower electronic states, 3 runs (84 to 102 atoms): 22 to 315 s each on 16 vCPUs (AMD EPYC).", "r²SCAN+rVV10 single point on a slab, with a search for lower electronic states, 2 runs (84 to 102 atoms): 122 to 498 s each on 16 vCPUs (AMD EPYC).", "optB88-vdW single point on a slab, with a search for lower electronic states, 2 runs (84 to 102 atoms): 37 to 78 s each on 16 vCPUs (AMD EPYC, Intel Xeon).", "RPBE single point on a slab, with a search for lower electronic states, 2 runs (84 to 102 atoms): 27 to 43 s each on 16 vCPUs (AMD EPYC).", "rev-vdW-DF2 force constants of an adsorbate by finite differences in the DFT code, 3 runs (102 atoms): 480 to 727 s each on 16 vCPUs (AMD EPYC)."]}